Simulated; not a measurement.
{"formula": "CuSO4", "space_group": "Pnma", "property": "relaxed structure and ground state", "method": {"name": "optB86b-vdW", "program": "VASP 6.6.1", "in_general": "The crystal is relaxed with density functional theory in VASP, a plane-wave PAW code, using optB86b-vdW, a nonlocal van der Waals functional, with spin. DFT starts from a learned potential's guess (PET-MAD or PET-OMat) where that lies near the starting structure, and from the starting structure too where the guess goes far. A few collinear magnetic orders are tried wherever a moment survives, and the relaxation keeps the starting symmetry unless such an order lowers it. All this is at 0 K, for perfectly ordered crystals, without zero-point energy, spin–orbit coupling or a Hubbard U. VASP gives the energies, forces and stresses, and our own optimiser moves the atoms and the cell, with the stress corrected for the finite cutoff."}, "caution": "Some of these results are doubtful; see the notes after them.", "values": {"volume_Å3_per_atom": 11.45, "density_g_per_cm3": 3.86, "formation_energy_eV_per_atom": -1.123, "band_gap_eV": 0.4, "least_direct_gap_eV": 0.53, "magnetic_order": "antiferromagnetic", "net_spin_moment_μB_per_formula_unit": 0.0, "largest_atomic_spin_moment_μB": 0.57}, "structure": {"cell": {"a": 8.438, "b": 6.663, "c": 4.889}, "sites": [["Cu", "4a", 0, 0, 0], ["S", "4c", 0.184, 0.25, 0.4507], ["O", "4c", 0.1362, 0.25, 0.7388], ["O", "4c", 0.3676, 0.25, 0.4267], ["O", "8d", 0.1321, 0.0624, 0.3128]], "relaxed_in": "optB86b-vdW", "starting_structure": "a measured one from the Crystallography Open Database", "before_relaxation": {"space_group": "Pnma", "cell": {"a": 8.409, "b": 6.709, "c": 4.833}, "sites": [["Cu", "4a", 0, 0, 0], ["S", "4c", 0.1836, 0.25, 0.4498], ["O", "4c", 0.1293, 0.25, 0.7353], ["O", "4c", 0.3646, 0.25, 0.4385], ["O", "8d", 0.1328, 0.0674, 0.3083]]}}, "measured": ["Measured at an unlisted temperature: a = 8.409 Å, b = 6.709 Å and c = 4.833 Å (Wildner and Giester, Mineralogy and Petrology, 1988; COD 9009830). The relaxed volume is 0.8% larger. In the measured cell, the relaxed fractional coordinates put every atom within 0.07 Å of its measured place."], "notes_on_the_results": {"notes": ["Relaxed CuSO₄: space group Pnma, 24 atoms in the primitive cell, 11.45 Å³ per atom, 3.86 g/cm³", "Neighbours: Cu has 6 O (2 at 1.94, 2 at 2.04 and 2 at 2.39 Å) [CuO₆ octahedron, uneven bonds, angles 78 to 102°]. S has 4 O (1 at 1.47, 2 at 1.49 and 1 at 1.55 Å). O1 has 1 S at 1.47 Å and 2 Cu at 2.39 Å. O2 has 1 S at 1.55 Å and 2 Cu at 2.04 Å. O3 has 1 S at 1.49 Å and 1 Cu at 1.94 Å (S–O–Cu 135°). The shortest Cu–Cu distance is 3.33 Å.", "Formation energy: −1.123 eV per atom, from fcc Cu (space group Fm-3m), orthorhombic S₈ (space group Fddd) and O₂ molecules.", "Magnetism: antiferromagnetic, with no net moment. Spins are opposed in all of the Cu–Cu pairs at 3.33 Å. The spins form alternating (010) layers, 3.3 Å apart. The moments within atomic spheres, whose radii are about 0.4 of each atom's shortest bond and so grow with it, are Cu ±0.57 μB.", "This is the lowest state found from 13 collinear starts. On the structure relaxed from parallel spins, rougher runs with fewer k-points give the states these energies in meV per Cu, by the share of Cu–Cu pairs that are opposed: all at 3.32 Å, all at 4.86 Å and half at 4.88 Å, −28; this order (all at 3.32 Å, none at 4.86 Å and none at 4.88 Å), −26; all at 3.32 Å, none at 4.86 Å and half at 4.88 Å, −24; all at 3.32 Å, none at 4.86 Å and all at 4.88 Å, −20; parallel, 0. With each relaxed and with the full k-points, this state lies 29 meV per Cu below parallel spins. The order that is lowest in the list has no final run to set against this one, so the pattern of the opposed spins is in doubt. The list leaves out further states, from −15.5 up. In the list, the state at 0 is a metal.", "Band gap (optB86b-vdW): 0.40 eV, indirect, from a point near k = (0, 0, 0.43) to the zone-boundary point k = (0, 0.5, 0). The least direct gap is 0.53 eV, at a point near k = (0.24, 0.26, 0.01). Here k is in the reciprocal axes of the conventional cell."], "on_the_method": {"caveats": ["The order that is lowest in the list has no final run to set against this one, so the pattern of the opposed spins is in doubt."]}}, "run_times": {"this_calculation": ["VASP, optB86b-vdW single point, 19 runs: from 53 s (24 atoms, 48 k-points, light settings) to 7.6 min (48 atoms, 36 k-points, spin-polarised, light settings) on 32 vCPUs, summing to 68 min.", "The learned potential PET-OMat, finite-difference Hessian to precondition DFT's relaxation, 2 runs (24 atoms): 10 to 11 s each on 4 vCPUs (AMD EPYC).", "VASP, optB86b-vdW relaxation, 2 runs (24 atoms, spin-polarised): 7.2 min (54 k-points, 4 steps) and 15 min (72 k-points, 5 steps) on 32 vCPUs.", "VASP, optB86b-vdW single point with band energies (24 atoms, 72 k-points, bands at 239 k-points, spin-polarised): 11 min on 32 vCPUs (AMD EPYC).", "Together these used 54 vCPU-hours."]}}